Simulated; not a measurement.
{"formula": "FeRu2Rh9", "space_group": "P4/mmm", "property": "magnetic ground state among collinear orders", "method": {"name": "r²SCAN", "program": "dft", "known_error": "On metals of V to Ni other than oxides and halides in our tests, it told rightly whether a magnet has a net moment or is an antiferromagnet in 82 of 96, made strong magnets' net moments 14% too large on average, and gave moments to 13 of 22 that have no magnetic order. Its competing phases and elements may have used any of our builds. Put on one zero, their energies agreed within 0.13 meV per atom in nine of ten, but about one magnetic run in fifty ended in another state."}, "notes": ["The moments are spins alone, and a site's is that within a sphere whose radius is about 0.4 of its atom's shortest bond.", "A label such as Rh2 counts that element's sites, in the structure's order.", "r²SCAN puts the magnetic metals Cr, Fe and Co too low in energy beside many of their compounds, so one that has been made can seem unstable, most of all where that element is among its competing phases.", "Plain r²SCAN's moments in the antiferromagnetic metals that we tested were about right where the measured ones are large, but 1 to 2 μB too high where those are about 2 μB or less. Plain r²SCAN also gives moments, small or large, to many metals that have no magnetic order."], "caution": "Some of these results are doubtful; see the notes after them.", "values": {"magnetic_order": "antiferromagnetic", "kind_of_order_is_decided_in_this_method": true, "net_moment_μB_per_formula_unit": 0.0, "site_moments_μB": {"Fe": [3.39, -3.39], "Ru": [0.12, -0.12], "Rh2": [0.07, -0.07, 0.0], "Rh4": [0.06, -0.06, 0.0]}, "list_of_orders": [{"order": "the ground state's order (spins opposed in half of the Fe–Fe pairs at 3.79 Å and none at 11.39 Å)", "energy_meV_per_magnetic_atom": -24}, {"order": "spins opposed in half of the Fe–Fe pairs at 3.79 Å and all at 11.39 Å", "energy_meV_per_magnetic_atom": -11.0}, {"order": "parallel spins", "energy_meV_per_magnetic_atom": 0}, {"order": "spins opposed in none of the Fe–Fe pairs at 3.79 Å and all at 11.39 Å", "energy_meV_per_magnetic_atom": 33}, {"order": "spins opposed in all of the Fe–Fe pairs at 3.79 Å and all at 11.39 Å", "energy_meV_per_magnetic_atom": 34}]}, "structure": {"cell": {"a": 3.784, "c": 11.403}, "sites": [["Fe", "1a", 0, 0, 0], ["Ru", "2g", 0, 0, 0.3303], ["Rh", "1c", 0.5, 0.5, 0], ["Rh", "2e", 0, 0.5, 0.5], ["Rh", "2h", 0.5, 0.5, 0.3346], ["Rh", "4i", 0, 0.5, 0.1675]], "relaxed_in": "r²SCAN", "starting_structure": "a calculated one from the Alexandria database"}, "ground_state": {"method": "r²SCAN", "program": "dft", "energy_above_hull_meV_per_atom": 33}, "notes_on_the_results": {"notes": ["By their coarse meshes of k-points, the list's energies can be several meV off.", "Spins are opposed in half of the Fe–Fe pairs at 3.78 Å and in all at 5.35 Å. The spins form alternating (100) layers, 3.8 Å apart.", "This is the lowest state found from eight collinear starts. The list's distances and energies, per Fe, are from rougher runs with fewer k-points, on the structure relaxed from parallel spins. With the two compared states relaxed and with the full k-points, this state lies 22 meV per Fe below parallel spins. The list leaves out further states, from +69 up."]}}